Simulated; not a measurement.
{"series": "Binding of L, with a charge of −1, to give Sb(III) with 5 × L, at a net charge of −2", "what_changes": "the ligand L", "about": "These values are gathered from the members' own records, and the series may have further members that aren't given here. A pair of members is compared in the methods that have both. The methods disagree on it if two put it in opposite orders, each by more than any stated margin, and it's otherwise too close to tell if one is within that margin. Signs are counted likewise. A percentage is null where the mean size is within the margin. Agreement between methods doesn't show that they're right.", "quantities": [{"quantity": "log₁₀ K of binding, with 12 outer waters", "methods_and_checks": ["Single points in def2-TZVPD and SMD water, with any CCSD(T) in a local approximation (DLPNO) and near its basis limit, on B3LYP-D4's structures and vibrations of the lowest forms that a learned potential proposed, at 25 °C. Any CCSD(T) has ωB97M-V's outer waters. All methods share their arrangements, which scatter by about 6 kJ/mol a solute, so small differences between members may be chance. Against 553 binding constants that were measured, or follow from measured constants, ωB97M-V's values with 12 outer waters were 2.5 powers of ten off on average (50% of their mean size), with a mean error of +1.8. The other methods' average misses were: PBE0-D3(BJ) 3.3, r²SCAN-D4 2.9, CCSD(T) 2.5 (on 131). Between like-charged cases that differ only in the ion or the ligand, the 2741 changes were off by 67% of their measured mean size, and 92% of the 1754 of a power of ten or more had the right sign. Within one oxidation state, the 2708 changes were off by 67% of their measured mean size, and 92% of the 1736 of a power of ten or more had the right sign. The check of ωB97M-V, whose marks were 2 powers of ten, 50% and 85%, was missed."], "members": [{"member": "chloride, as Cl⁻", "note": "[SbCl₄(H₂O)]⁻ + Cl⁻ ⇌ [SbCl₅]²⁻ + H₂O.", "ωB97M-V": -2.5, "PBE0-D3(BJ)": -1.5, "r²SCAN-D4": -2.1, "CCSD(T)": -1.7}, {"member": "fluoride, as F⁻", "note": "[SbF₄(H₂O)]⁻ + F⁻ ⇌ [SbF₅]²⁻ + H₂O.", "ωB97M-V": -3.5, "PBE0-D3(BJ)": -3.8, "r²SCAN-D4": -4.0, "CCSD(T)": -3.5}], "agreement": {"margin": 0.5, "all methods": {"on_each_member's_sign": {"agree": 2, "disagree": 0}, "on_each_pair's_order": {"agree": 1, "disagree": 0}}, "PBE0-D3(BJ) against ωB97M-V": {"on_each_member's_sign": {"agree": 2, "disagree": 0}, "on_each_pair's_order": {"agree": 1, "disagree": 0}, "mean_difference": 0.35, "mean_absolute_difference_as_percent_of_the_mean_size": 21.7, "mean_absolute_difference_in_changes_between_members_as_percent_of_their_mean_size": 130.0}, "r²SCAN-D4 against ωB97M-V": {"on_each_member's_sign": {"agree": 2, "disagree": 0}, "on_each_pair's_order": {"agree": 1, "disagree": 0}, "mean_difference": -0.05, "mean_absolute_difference_as_percent_of_the_mean_size": 15.0, "mean_absolute_difference_in_changes_between_members_as_percent_of_their_mean_size": 90.0}, "CCSD(T) against ωB97M-V": {"on_each_member's_sign": {"agree": 2, "disagree": 0}, "on_each_pair's_order": {"agree": 1, "disagree": 0}, "mean_difference": 0.4, "mean_absolute_difference_as_percent_of_the_mean_size": 13.3, "mean_absolute_difference_in_changes_between_members_as_percent_of_their_mean_size": 80.0}}}, {"quantity": "log₁₀ K of binding, with no outer waters", "methods_and_checks": ["Single points in def2-TZVPD and SMD water, with any CCSD(T) in a local approximation (DLPNO) and near its basis limit, on B3LYP-D4's structures and vibrations of the lowest forms that a learned potential proposed, at 25 °C. Each species' form was chosen by ωB97M-V, allowing for outer waters, and so needn't be its lowest without them, or in another method. Against 553 binding constants that were measured, or follow from measured constants, ωB97M-V's values with no outer waters were 9.3 powers of ten off on average (185% of their mean size), with a mean error of +9.3. The other methods' average misses were: PBE0-D3(BJ) 10.0, r²SCAN-D4 10.1, LC-ωPBE-D3(BJ) 10.4, CCSD(T) 9.1 (on 188). Between like-charged cases that differ only in the ion or the ligand, the 2741 changes were off by 121% of their measured mean size, and 93% of the 1754 of a power of ten or more had the right sign. Within one oxidation state, the 2708 changes were off by 120% of their measured mean size, and 93% of the 1736 of a power of ten or more had the right sign. The check of ωB97M-V, whose marks were 2 powers of ten, 50% and 85%, was missed."], "members": [{"member": "chloride, as Cl⁻", "note": "[SbCl₄(H₂O)]⁻ + Cl⁻ ⇌ [SbCl₅]²⁻ + H₂O.", "ωB97M-V": 2.9, "PBE0-D3(BJ)": 3.9, "r²SCAN-D4": 4.0, "LC-ωPBE-D3(BJ)": 2.8, "CCSD(T)": 3.8}, {"member": "fluoride, as F⁻", "note": "[SbF₄(H₂O)]⁻ + F⁻ ⇌ [SbF₅]²⁻ + H₂O.", "ωB97M-V": 8.5, "PBE0-D3(BJ)": 8.4, "r²SCAN-D4": 9.7, "LC-ωPBE-D3(BJ)": 7.9, "CCSD(T)": 8.4}], "agreement": {"margin": 0.5, "all methods": {"on_each_member's_sign": {"agree": 2, "disagree": 0}, "on_each_pair's_order": {"agree": 1, "disagree": 0}}, "PBE0-D3(BJ) against ωB97M-V": {"on_each_member's_sign": {"agree": 2, "disagree": 0}, "on_each_pair's_order": {"agree": 1, "disagree": 0}, "mean_difference": 0.45, "mean_absolute_difference_as_percent_of_the_mean_size": 9.6, "mean_absolute_difference_in_changes_between_members_as_percent_of_their_mean_size": 19.6}, "r²SCAN-D4 against ωB97M-V": {"on_each_member's_sign": {"agree": 2, "disagree": 0}, "on_each_pair's_order": {"agree": 1, "disagree": 0}, "mean_difference": 1.15, "mean_absolute_difference_as_percent_of_the_mean_size": 20.2, "mean_absolute_difference_in_changes_between_members_as_percent_of_their_mean_size": 1.8}, "LC-ωPBE-D3(BJ) against ωB97M-V": {"on_each_member's_sign": {"agree": 2, "disagree": 0}, "on_each_pair's_order": {"agree": 1, "disagree": 0}, "mean_difference": -0.35, "mean_absolute_difference_as_percent_of_the_mean_size": 6.1, "mean_absolute_difference_in_changes_between_members_as_percent_of_their_mean_size": 8.9}, "CCSD(T) against ωB97M-V": {"on_each_member's_sign": {"agree": 2, "disagree": 0}, "on_each_pair's_order": {"agree": 1, "disagree": 0}, "mean_difference": 0.4, "mean_absolute_difference_as_percent_of_the_mean_size": 8.8, "mean_absolute_difference_in_changes_between_members_as_percent_of_their_mean_size": 17.9}}}, {"quantity": "the product's shortest bond from the centre to that ligand, in Å", "methods_and_checks": ["B3LYP-D4 in C-PCM water, with no outer waters. Each species' form was chosen by ωB97M-V, allowing for outer waters, and so needn't be its lowest without them, or in another method."], "members": [{"member": "chloride, as Cl⁻", "note": "In [SbCl₅]²⁻.", "B3LYP-D4": 2.462}, {"member": "fluoride, as F⁻", "note": "In [SbF₅]²⁻.", "B3LYP-D4": 2.015}]}]}